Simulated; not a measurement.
{"material": "amorphous SiO₂/largely crystalline HfO₂ with an oxide layer of 50% Ga and 50% Lu", "family": "dipole layers between amorphous silica and largely crystalline hafnia", "design": {"dopant": "Ga", "codopant": "Lu", "share": 50}, "added_cations_1e14_per_cm2": {"Ga": 3.63, "Lu": 3.63}, "method": "Learned potentials made this structure. NEP89 quenched the two films, and PET-MAD relaxed them, and then, with every mass set to 25 u, melted the middle of the stack at 5000 K, held it at 3200 K for 4.5 ps, cooled it to 1400 K in 9 ps and then to 100 K, and relaxed it. r²SCAN at 500 eV (PAW, Γ point, dipole correction) then relaxed it for up to 12 steps, towards 0.12 eV/Å. Atoms tagged 0 stayed where the potentials put them, and those tagged 2 moved as one body. The undoped stacks' and crystalline oxides' values were calculated beforehand in the DFT code, with the same PAW files. A threshold shift is the vacuum step of a blank, which is the same stack with a layer of HfO₂, less this stack's.", "check_against_measurements": "This method missed its check: for six elements, differences between mean shifts were 0.32 V off, where 0.25 was allowed and predicting no change gives 0.44. That supports a large change's direction, and not its size. The other quantities are unchecked. No measured shift was compared for Ga. No measured shift was compared for Lu.", "limits": "There is no silicon channel, gate metal or fixed charge, and the layer was put at the interface by hand. The potentials have no explicit long-range electrostatics. PET-MAD's energies favour large dipoles more than r²SCAN's do, so it probably exaggerates differences between layers. The slab's free faces can set its gap. The melt's height is fixed by an assumed volume for each oxide, which the added thickness mostly repeats.", "note": "This is one small glass. Its step scatters from glass to glass by 0.6 to 1.2 V, depending on the layer, so only the mean of many is a prediction. A state's shares are as the DFT code divides it among the atoms, and another division would give other shares.", "zero_of_the_shifts": "The blank only adds HfO₂ to HfO₂, which should shift nothing, yet its vacuum step lies 0.26 ± 0.05 V from that of the stack with no layer, for an unknown cause. So the zero of these shifts is unsure by about that much, and those from the blank were mostly more negative than the measured ones.", "threshold_shift_of_all_cells_V": {"mean": 0.022, "standard_error": 0.071, "cells": 127, "mean_from_the_stack_with_no_layer": 0.288}, "r2SCAN": {"vacuum_step_hafnia_less_silica_eV": -1.536, "slab_gap_eV": 4.16, "highest_filled_state_shares": {"Si": 0.0, "O": 0.93, "Hf": 0.05, "Lu": 0.02, "Ga": 0.0}, "lowest_empty_state_shares": {"Si": 0.02, "O": 0.54, "Hf": 0.33, "Lu": 0.05, "Ga": 0.06}, "threshold_shift_V": -0.486, "largest_force_left_eV_per_angstrom": 0.062, "dopants": {"Ga": {"effective_coordination_number": 3.71, "oxygen_bond_angstrom": 1.829, "share_of_its_oxygens_on_Si": 0.57, "share_of_its_oxygens_on_Hf": 0.43}, "Lu": {"effective_coordination_number": 4.91, "oxygen_bond_angstrom": 2.19, "share_of_its_oxygens_on_Si": 0.37, "share_of_its_oxygens_on_Hf": 0.63}}, "Si_O_Si_bridges": 41, "oxygens_on_one_Si": 14, "O_O_bonds": 0}, "structure_from_the_learned_potentials": {"cell_angstrom": [10.5, 10.5, 29.0], "elements": "Si O O Si O O Si O O O O O O O O O O O Si Si O Si O O O O Si Si O O Si O O Si Si O Si O Si Si O O O O Si Si O O O O O O O Si Si O O O Si Si Si O O Si O O O Si O O O Si O Hf Hf O Hf O O O Hf O O Hf O O O O O O Hf Hf Hf O O O O Hf O Hf Hf O O Hf Hf O O Hf O Hf Hf O Hf O Hf O Hf O O O O O Hf O O Hf O O O Hf O O O O O O O O O O O Hf O Hf O O Lu Ga Lu Ga O Ga Lu Lu O O O O O O O O Ga O", "tags": "11011001011100100110111101100100010001010000011110010010001101101000101011122212211221222112121122221112122112222112111122112212112121122122111211111111111111111111", "positions_angstrom": [[4.086, 10.11, 11.56], [3.173, 6.617, 9.917], [6.627, 9.704, 5.458], [9.279, 2.026, 11.502], [8.855, 5.846, 12.04], [6.718, 4.893, 7.652], [4.509, 2.993, 8.365], [5.911, 2.849, 9.176], [7.6, 8.615, 7.75], [8.411, 2.709, 12.672], [6.374, 6.727, 11.962], [6.585, 9.436, 10.062], [5.556, 5.339, 5.315], [1.045, 4.351, 5.976], [3.946, 9.842, 9.953], [8.348, 3.036, 8.315], [1.243, 9.675, 5.589], [7.288, 4.664, 10.313], [1.709, 6.411, 10.651], [0.204, 8.68, 6.365], [5.206, 0.778, 11.783], [1.396, 0.754, 11.267], [2.647, 3.848, 13.674], [0.613, 7.424, 10.003], [4.457, 6.346, 7.434], [0.004, 1.07, 12.081], [5.424, 7.58, 12.997], [7.862, 9.688, 6.535], [9.864, 2.401, 6.278], [1.847, 2.165, 10.582], [4.021, 10.445, 8.475], [7.293, 3.114, 5.867], [2.915, 6.08, 5.342], [0.937, 3.355, 9.929], [3.371, 5.82, 8.497], [4.822, 3.277, 6.786], [7.117, 3.914, 8.896], [1.063, 10.108, 10.177], [1.555, 5.878, 6.231], [7.578, 6.091, 11.064], [3.652, 4.265, 8.914], [3.831, 10.454, 5.354], [1.917, 5.953, 7.812], [3.85, 1.557, 8.564], [6.113, 4.17, 6.313], [1.23, 3.993, 14.331], [7.776, 7.056, 9.797], [1.607, 4.653, 15.79], [0.083, 5.02, 13.737], [1.891, 1.73, 6.207], [5.171, 9.845, 7.493], [1.336, 4.853, 10.364], [8.015, 0.734, 7.023], [0.844, 2.901, 6.712], [1.369, 6.148, 16.438], [9.223, 9.119, 5.857], [2.683, 10.059, 7.639], [0.941, 3.118, 8.325], [0.195, 8.913, 9.552], [7.757, 8.602, 9.364], [2.395, 0.167, 6.152], [1.553, 6.756, 12.223], [0.707, 7.249, 15.547], [8.362, 2.306, 6.844], [9.968, 3.155, 10.575], [4.749, 7.971, 5.435], [0.517, 7.113, 5.974], [4.431, 6.442, 5.82], [9.159, 9.192, 9.924], [0.293, 8.938, 7.972], [8.243, 1.226, 10.585], [5.069, 9.499, 5.894], [5.019, 7.471, 20.057], [6.428, 1.792, 19.659], [7.029, 3.561, 17.032], [3.721, 9.108, 21.866], [4.838, 7.359, 22.154], [6.204, 0.356, 23.627], [4.666, 5.625, 18.376], [3.72, 5.613, 21.866], [4.836, 0.358, 22.152], [1.268, 0.239, 15.785], [4.508, 6.571, 13.806], [7.502, 9.102, 23.255], [3.721, 2.11, 21.864], [7.494, 7.464, 19.483], [8.972, 5.605, 21.866], [6.248, 2.102, 21.668], [8.646, 0.352, 23.677], [2.65, 0.162, 12.117], [8.979, 0.51, 18.357], [2.253, 9.106, 23.259], [1.081, 5.528, 19.672], [3.397, 3.86, 23.678], [0.43, 5.9, 17.749], [5.398, 3.774, 19.945], [8.646, 3.851, 23.676], [4.836, 3.861, 22.152], [8.651, 7.354, 23.683], [7.498, 2.101, 23.253], [2.812, 0.304, 17.064], [9.454, 8.032, 13.722], [10.35, 0.398, 19.983], [2.251, 2.108, 23.254], [3.719, 7.444, 18.291], [0.955, 3.859, 23.628], [8.973, 9.102, 21.866], [1.091, 9.108, 19.45], [5.119, 4.101, 16.315], [10.09, 7.354, 22.158], [10.086, 3.853, 22.153], [1.002, 9.097, 21.675], [7.501, 5.603, 23.255], [10.092, 9.115, 18.018], [6.37, 9.194, 19.496], [3.402, 7.361, 23.685], [1.239, 2.19, 19.378], [7.972, 2.368, 18.442], [7.194, 10.12, 17.822], [2.702, 2.291, 17.592], [6.249, 9.1, 21.671], [6.209, 7.354, 23.628], [4.11, 3.637, 18.147], [10.27, 7.255, 19.992], [6.205, 3.857, 23.626], [2.25, 5.609, 23.258], [4.418, 0.041, 16.052], [0.998, 2.102, 21.67], [7.528, 5.203, 18.088], [8.782, 4.054, 14.015], [6.249, 5.604, 21.67], [2.459, 4.017, 19.4], [0.999, 5.602, 21.672], [10.445, 3.861, 20.032], [9.066, 0.403, 16.156], [3.397, 0.36, 23.677], [8.97, 2.101, 21.863], [0.178, 2.777, 14.602], [0.959, 7.353, 23.634], [0.955, 0.358, 23.628], [5.091, 0.292, 19.985], [6.244, 5.817, 19.583], [2.284, 7.269, 19.686], [10.087, 0.353, 22.153], [8.26, 3.082, 15.64], [4.545, 8.745, 12.288], [9.014, 7.103, 18.095], [10.346, 6.705, 12.83], [3.846, 5.086, 14.954], [6.679, 0.532, 10.844], [5.308, 8.496, 17.754], [10.454, 1.583, 15.963], [6.177, 9.478, 16.11], [10.2, 9.099, 15.635], [7.626, 5.524, 14.614], [7.724, 0.253, 20.046], [6.428, 8.323, 14.121], [0.036, 1.922, 17.801], [2.364, 8.897, 17.738], [5.542, 2.257, 17.89], [8.272, 8.005, 16.235], [2.209, 0.376, 19.204], [7.944, 7.295, 14.552], [2.969, 6.394, 16.673]]}, "structure_after_r2SCAN": {"cell_angstrom": [10.5, 10.5, 29.0], "elements": "Si O O Si O O Si O O O O O O O O O O O Si Si O Si O O O O Si Si O O Si O O Si Si O Si O Si Si O O O O Si Si O O O O O O O Si Si O O O Si Si Si O O Si O O O Si O O O Si O Hf Hf O Hf O O O Hf O O Hf O O O O O O Hf Hf Hf O O O O Hf O Hf Hf O O Hf Hf O O Hf O Hf Hf O Hf O Hf O Hf O O O O O Hf O O Hf O O O Hf O O O O O O O O O O O Hf O Hf O O Lu Ga Lu Ga O Ga Lu Lu O O O O O O O O Ga O", "tags": "11011001011100100110111101100100010001010000011110010010001101101000101011122212211221222112121122221112122112222112111122112212112121122122111211111111111111111111", "positions_angstrom": [[4.131, 10.052, 11.577], [3.198, 6.614, 9.914], [6.627, 9.704, 5.458], [9.316, 1.98, 11.492], [8.941, 5.844, 11.987], [6.718, 4.893, 7.652], [4.509, 2.993, 8.365], [5.907, 2.861, 9.175], [7.6, 8.615, 7.75], [8.466, 2.639, 12.693], [6.43, 6.691, 11.94], [6.62, 9.351, 10.111], [5.556, 5.339, 5.315], [1.045, 4.351, 5.976], [3.991, 9.838, 9.958], [8.348, 3.036, 8.315], [1.243, 9.675, 5.589], [7.318, 4.633, 10.323], [1.742, 6.389, 10.646], [0.204, 8.68, 6.365], [5.272, 0.691, 11.842], [1.445, 0.728, 11.251], [2.748, 3.746, 13.664], [0.648, 7.414, 10.016], [4.457, 6.346, 7.434], [0.05, 1.035, 12.063], [5.501, 7.522, 13.004], [7.862, 9.688, 6.535], [9.864, 2.401, 6.278], [1.882, 2.146, 10.572], [4.021, 10.445, 8.475], [7.293, 3.114, 5.867], [2.915, 6.08, 5.342], [0.959, 3.336, 9.928], [3.371, 5.82, 8.497], [4.822, 3.277, 6.786], [7.117, 3.914, 8.896], [1.1, 10.085, 10.163], [1.555, 5.878, 6.231], [7.644, 6.063, 11.043], [3.652, 4.265, 8.914], [3.831, 10.454, 5.354], [1.917, 5.953, 7.812], [3.85, 1.557, 8.564], [6.113, 4.17, 6.313], [1.326, 3.897, 14.315], [7.825, 7.002, 9.751], [1.713, 4.555, 15.773], [0.171, 4.913, 13.715], [1.891, 1.73, 6.207], [5.171, 9.845, 7.493], [1.352, 4.836, 10.357], [8.015, 0.734, 7.023], [0.844, 2.901, 6.712], [1.5, 6.019, 16.484], [9.223, 9.119, 5.857], [2.683, 10.059, 7.639], [0.941, 3.118, 8.325], [0.218, 8.893, 9.553], [7.788, 8.557, 9.359], [2.395, 0.167, 6.152], [1.624, 6.705, 12.223], [0.852, 7.141, 15.61], [8.362, 2.306, 6.844], [9.994, 3.121, 10.578], [4.749, 7.971, 5.435], [0.517, 7.113, 5.974], [4.431, 6.442, 5.82], [9.181, 9.16, 9.932], [0.293, 8.938, 7.972], [8.264, 1.191, 10.584], [5.069, 9.499, 5.894], [5.179, 7.35, 20.098], [6.585, 1.656, 19.701], [7.17, 3.438, 17.096], [3.898, 8.975, 21.911], [5.016, 7.227, 22.2], [6.381, 0.224, 23.672], [4.847, 5.501, 18.422], [3.897, 5.481, 21.912], [5.013, 0.226, 22.197], [1.412, 0.132, 15.834], [4.62, 6.497, 13.844], [7.679, 8.97, 23.301], [3.898, 1.978, 21.91], [7.659, 7.341, 19.532], [9.149, 5.473, 21.912], [6.425, 1.97, 21.714], [8.823, 0.22, 23.723], [2.688, 0.12, 12.112], [9.138, 0.388, 18.406], [2.43, 8.974, 23.305], [1.229, 5.399, 19.718], [3.574, 3.728, 23.724], [0.554, 5.751, 17.784], [5.559, 3.648, 19.991], [8.823, 3.718, 23.722], [5.013, 3.729, 22.198], [8.828, 7.222, 23.729], [7.676, 1.969, 23.298], [2.961, 0.181, 17.117], [9.576, 7.94, 13.77], [10.512, 0.259, 20.021], [2.428, 1.976, 23.3], [3.888, 7.31, 18.333], [1.132, 3.726, 23.674], [9.15, 8.97, 21.911], [1.249, 8.973, 19.484], [5.256, 3.992, 16.351], [10.267, 7.222, 22.203], [10.263, 3.721, 22.198], [1.179, 8.965, 21.721], [7.678, 5.471, 23.301], [10.247, 8.983, 18.037], [6.535, 9.064, 19.544], [3.58, 7.228, 23.731], [1.404, 2.069, 19.416], [8.124, 2.246, 18.485], [7.333, 10.027, 17.879], [2.85, 2.165, 17.667], [6.426, 8.968, 21.717], [6.386, 7.222, 23.674], [4.264, 3.525, 18.189], [10.427, 7.127, 20.026], [6.382, 3.725, 23.672], [2.428, 5.477, 23.304], [4.585, -0.053, 16.14], [1.175, 1.97, 21.716], [7.684, 5.092, 18.121], [8.888, 3.928, 14.067], [6.426, 5.472, 21.716], [2.614, 3.913, 19.444], [1.176, 5.47, 21.718], [10.604, 3.729, 20.079], [9.205, 0.295, 16.198], [3.574, 0.228, 23.722], [9.148, 1.969, 21.908], [0.284, 2.681, 14.636], [1.136, 7.221, 23.679], [1.132, 0.226, 23.673], [5.256, 0.158, 20.029], [6.41, 5.697, 19.63], [2.447, 7.126, 19.72], [10.264, 0.22, 22.199], [8.364, 2.951, 15.679], [4.58, 8.674, 12.307], [9.154, 6.985, 18.125], [10.42, 6.618, 12.822], [3.971, 4.959, 14.964], [6.734, 0.44, 10.89], [5.488, 8.343, 17.784], [10.598, 1.477, 16.006], [6.348, 9.368, 16.157], [10.333, 8.987, 15.672], [7.763, 5.432, 14.606], [7.892, 0.124, 20.098], [6.541, 8.249, 14.107], [0.189, 1.798, 17.845], [2.538, 8.773, 17.791], [5.687, 2.143, 17.94], [8.38, 7.899, 16.256], [2.368, 0.243, 19.255], [8.047, 7.209, 14.557], [3.104, 6.227, 16.744]]}, "run_times": ["melt and quench of 2 cells with the learned potential PET-MAD, 64 runs (164 atoms): 2,019 to 6,539 s each on 4 vCPUs (AMD EPYC, Intel Xeon).", "r²SCAN relaxation, 128 runs (164 atoms): 152 to 1,283 s each on 16 vCPUs (AMD EPYC, Intel Xeon).", "HSE06 single point, 3 runs (164 atoms): 629 to 732 s each on 16 vCPUs (AMD EPYC)."]}